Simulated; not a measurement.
{"formula": "Ti3O3N2", "space_group": "Cmcm", "property": "point defect", "of": {"defect": "S on N's site"}, "method": {"name": "HSE06 supercell at one k-point, with the atoms held where r²SCAN left them after a search in PBEsol, and corrected for its size", "program": "VASP 6.6.1, with our DFT code for the band gap and the permittivities, and pydefect 0.10.1 for the correction", "known_error": "Twenty donors' levels were 0.13 eV from measured ones on average, but the eight deeper than 0.1 eV were 0.3 off and the worst 1.2."}, "notes": ["Charges from +1 to −1 were calculated, in a supercell of 80 atoms whose images lie 9.7 Å apart. There, at one mean-value k-point, away from Γ, VASP relaxed eight defect structures with PBEsol, and then, with r²SCAN, the best at each charge that the defect held. A relaxation stops, often at its first step in the second functional, once it is predicted to gain under 4 meV more in the first or 8 meV in the second, and that gain is counted. One that runs out of steps may have up to 50 meV left. The size correction (after Kumagai and Oba) uses a static permittivity of 22 to 58 by axis.", "Only the nearest neighbours are listed, so longer bonds may be left out.", "A shallow level's depth isn't the hybrid's own, since the model takes its mass and permittivity from the study in r²SCAN. In such a compound of Ti, HSE06's gap may be too wide as well as too narrow, and the levels' depths err with it.", "The remaining notes are on the crystal's structure and ground state.", "The gap in r²SCAN is typically 20 to 30% too narrow, by our tests."], "caution": "Some of these results are doubtful; see the notes after them.", "values": {"host_band_gap_eV": 2.73, "stable_charges": [1, 0], "further_charges_may_be_stable": true, "transition_levels": [{"charges": "+1/0", "above_valence_band_eV": 2.72, "below_conduction_band_eV": 0.01, "kind": "shallow donor"}]}, "structure": {"cell": {"a": 3.814, "b": 9.749, "c": 9.833}, "sites": [["Ti", "4c", 0, 0.1992, 0.25], ["Ti", "8f", 0, 0.1433, 0.5528], ["O", "4c", 0, 0.7511, 0.25], ["O", "8f", 0, 0.0449, 0.118], ["N", "8f", 0, 0.3071, 0.0772]], "relaxed_in": "r²SCAN", "starting_structure": "a calculated one from the Materials Project"}, "ground_state": {"method": "r²SCAN", "program": "our DFT code", "energy_above_hull_meV_per_atom": 14, "magnetic_order": "none"}, "notes_on_the_results": {"notes": ["VASP then ran HSE06 on two of the defect's structures and on the perfect cell, with the atoms held. Those are the states that were stable in r²SCAN or might become so, and the hybrid hasn't tested any other charge. The valence-band top is the perfect cell's highest level, moved by r²SCAN's step from its k-point to the true top, and the gap of 2.7 eV is HSE06's by our DFT code.", "As the Fermi level rises through the gap, the defect's charge goes from +1 to 0. (+1/0) is shallow: no deeper state of its electron was found, and a hydrogen-like model with a calculated band mass of 1 free-electron masses binds it by roughly 0.011 eV. No negative state was found to be stable in the gap.", "Counting from the valence-band top, the study from r²SCAN's energies, in the same gap, has (+1/0) shallow, about 0.011 eV from the conduction-band bottom by a hydrogen-like model.", "At a charge of +1, it has 4 Ti at 2.27 to 2.62 Å and 2 O at 2.77 Å, where N had 4 Ti at 1.98 to 2.05 Å and 2 O at 2.61 Å, and lies 0.6 Å off the site.", "In HSE06 some of the charge is in a band at a charge of 0, so that state is left out.", "At a charge of −1 the extra electrons spread widely from each of the search's usual starting structures that settled in PBEsol, whose conduction band lies too low. So four distorted starting structures were relaxed again at a k-point where that band lies 0.14 eV higher. None gave a settled structure with those electrons localised in the gap. A DX centre isn't ruled out.", "These further numbers aren't settled. A state at a charge of 0 isn't counted, since some of the charge is in a band. If it is counted, then by HSE06's own states, at +1 and 0, (+1/0) lies 0.01 eV below the conduction-band bottom. The energy of so spread an electron depends on the cell. At its one k-point, the perfect crystal's lowest empty level lies 0.25 eV above the conduction-band bottom, and the electron gains up to 0.14 eV by exchange with itself.", "Another form of this crystal is 4 meV per atom lower, so this one may be unstable to a distortion that this supercell can't hold."]}, "run_times": {"this_property": ["Our DFT code, r²SCAN single point (16 atoms, 48 k-points): 15 s on 4 vCPUs (Intel Xeon).", "Our DFT code, HSE06 single point with band energies (16 atoms, 81 k-points, bands at 3 k-points): 98 s on 16 vCPUs (AMD EPYC).", "Our DFT code, r²SCAN single point with band energies (16 atoms, 108 k-points, bands at 4 k-points): 11 s on 4 vCPUs (AMD EPYC).", "Our DFT code, r²SCAN DFPT Γ-point phonons, permittivity and Born charges with their ground state (16 atoms, 80 k-points, further k-points of its own for the field's response): 36 s on 16 vCPUs (AMD EPYC).", "pydefect, finite-size charge corrections, 13 runs: 2 to 4 s each on 4 vCPUs, summing to 37 s.", "Its runs, timed or not, include those on the perfect crystal, and the semilocal search for the defect's structures."]}}